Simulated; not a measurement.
{"material": "BaZr₀.₇₅Sn₀.₂₅O₃/BaSnO₃ on BaSnO₃(001)", "family": "junctions of perovskite oxides", "design": {"substrate": "BaSnO3", "face": "001", "first": "BaZr0.75Sn0.25O3", "second": "BaSnO3"}, "junction": "BaZr₀.₇₅Sn₀.₂₅O₃/BaSnO₃ on BaSnO₃(001)", "structure": "perovskite", "substrate": "BaSnO₃", "face": "(001)", "method": {"program": "dft", "version": "0.2.0 for most permittivities and relaxations of superlattices", "settings": "PAW at 520 eV. Each layer is relaxed in r²SCAN as a strained bulk crystal. Its band edges are those of a dielectric-dependent hybrid, which is PBE0 with its share of exact exchange set once to the inverse of the layer's electronic permittivity in r²SCAN. r²SCAN adds the shifts from a finer k-mesh and from spin–orbit coupling. The potentials at the atoms of an r²SCAN superlattice line up the two layers, whose middles are held while the interfaces relax, and the barriers are the mean of its two interfaces'."}, "check_against_measurements": {"summary": "The barrier for holes was compared with five measured junctions (Schafranek et al., 2011; Treske et al., 2015; Baniecki et al., 2017; Kim et al., 2019; Hoffmann et al., 2026), which are too few for a verdict. Two of the five are photoemission values that their authors think 0.3 and 0.4 eV too small, and two more junctions were left out since laboratories disagree. Its mean error was 0.58 eV in a value, more than the measured values' mean size of 0.34 eV, and 0.43 eV in a change between two junctions, which beats predicting no change (0.73 eV) only through one of the five. Two barriers calculated as 1.1 eV were measured as 0.16 and 0.30 eV, and one calculated as −0.54 eV as 0.15 eV. HSE06, which hadn't been chosen beforehand, did better on the same five, with 0.37 eV in a value and 0.16 eV in a change. The barrier for electrons did worse than predicting no change, with a mean error of 1.2 eV on six junctions, whose values were derived from valence offsets and gaps, or from tunnelling fits that their authors call underestimates (Kim et al., 2017 and 2019; Cho et al., 2021). Alloys and the gaps are unchecked.", "properties": {"barrier for holes": {"bar": "missed, with too few cases, an error in a change of 0.43 eV, against a bar of 0.35 and 0.73 for predicting no change, and an error in a value of 0.58 eV, against a bar of 0.17", "least_change_taken_as_resolved": "0.75 eV"}}, "failed": {"barrier for electrons": "an error in a change of 0.83 eV, against a bar of 0.13 and 0.27 for predicting no change"}}, "warnings": "An alloy is one small ordered cell, the interfaces are undoped, and the atoms don't vibrate. Whether a layer could be grown, or would relax its strain, separate or take another structure, is untested. Each bulk layer keeps a centre of inversion, so a ferroelectric is calculated unpolarised. The superlattice's free planes can polarise. In five junctions with a titanate, barring their moves in the plane changed the r²SCAN line-up by up to 0.05 eV. Relaxed in the DFT code's r²SCAN, eleven alloys' lattice constants lay from 0.1% below to 0.8% above the interpolated ones, so an alloy's strains can be out by that much. Two B cations in equal amounts are in rock-salt order, whose gap may be far from a random alloy's. The layers share an AO plane at one interface and a BO₂ plane at the other, and the barriers are the mean of the two. Those planes leave no charge even where the cations' valences differ, so any electron gas is left out.", "definitions": "The barrier for electrons is the second layer's conduction edge less the first's, and that for holes is the first's valence edge less the second's. Of the four methods, the last is the result, and the only one that the check against measurements speaks of. The substrate only sets the lattice in the plane. Strain is positive under tension, against a lattice that in an alloy is interpolated linearly between calculated ones.", "barriers_from_the_first_layer_into_the_second_eV": {"r²SCAN": {"electrons": -2.537, "holes": -0.036}, "HSE06": {"electrons": -2.677, "holes": 0.054}, "dielectric-dependent hybrid": {"electrons": -2.713, "holes": 0.053}, "that hybrid with spin–orbit coupling": {"electrons": -2.702, "holes": 0.049}}, "calculated_alignment": "between straddling and staggered, as one barrier is under 0.1 eV", "layers": [{"material": "BaZr₀.₇₅Sn₀.₂₅O₃", "is_an_ordered_model_of_an_alloy": true, "strains_along_the_cell_vectors_in_the_plane_percent": [-1.33, -1.33], "principal_strains_in_the_plane_percent": [-1.33, -1.33], "strain_along_the_growth_percent": 0.85, "mean_bonds_A": {"Zr–O": 2.09, "Sn–O": 2.068}, "mean_B_O_B_angles_degrees": {"in the plane": 172.5, "across the plane": 180.0}, "electronic_permittivity_r2scan": 4.38, "share_of_exact_exchange": 0.228, "orbitals_of_the_edges_r2scan": {"valence": {"O 2p": 0.994}, "conduction": {"Zr 4d": 0.997}}, "gap_eV": {"r²SCAN": 4.139, "HSE06": 5.137, "dielectric-dependent hybrid": 5.689, "that hybrid with spin–orbit coupling": 5.684}, "structure_before_relaxing_A": {"symbols": ["O", "O", "O", "O", "O", "O", "O", "O", "O", "O", "O", "O", "Zr", "Zr", "Zr", "Sn", "Ba", "Ba", "Ba", "Ba"], "cell": [[5.842, 0.0, 0.0], [0.0, 5.842, 0.0], [0.0, 0.0, 8.440753]], "positions": [[1.31445, 1.60655, -0.211033], [4.23545, 1.31445, 0.211033], [1.60655, 4.52755, -0.211033], [4.52755, 4.23545, 0.211033], [0.292081, 0.0, 2.110188], [2.628919, 2.921, 2.110188], [1.31445, 1.60655, 4.431409], [4.23545, 1.31445, 4.009344], [1.60655, 4.52755, 4.431409], [4.52755, 4.23545, 4.009344], [-0.292081, 0.0, 6.330565], [3.213081, 2.921, 6.330565], [0.0, 0.0, 0.0], [2.921, 2.921, 0.0], [0.0, 0.0, 4.220377], [2.921, 2.921, 4.220377], [2.921, 0.0, 2.110188], [0.0, 2.921, 2.110188], [2.921, 0.0, 6.330565], [0.0, 2.921, 6.330565]]}, "structure_after_relaxing_A": {"symbols": ["O", "O", "O", "O", "O", "O", "O", "O", "O", "O", "O", "O", "Zr", "Zr", "Zr", "Sn", "Ba", "Ba", "Ba", "Ba"], "cell": [[5.842, 0.0, 0.0], [0.0, 5.842, 0.0], [-3e-05, 1.6e-05, 8.444064]], "positions": [[1.317848, 1.603996, 8.444044], [4.238018, 1.317877, 0.000126], [1.603952, 4.524138, 8.443938], [4.524121, 4.238019, 2.1e-05], [9.7e-05, -6.9e-05, 2.115149], [2.920892, 2.921084, 2.124387], [1.518198, 1.422044, 4.222056], [4.419949, 1.51822, 4.221897], [1.422021, 4.323795, 4.222167], [4.323772, 4.419971, 4.222009], [5.841873, 8.5e-05, 6.328915], [2.921078, 2.920932, 6.319678], [0.0, -0.0, 0.0], [2.921, 2.921, 0.0], [-1.5e-05, 8e-06, 4.222032], [2.920985, 2.921008, 4.222032], [2.920994, -1.2e-05, 2.129112], [-2.4e-05, 2.921006, 2.129129], [2.920976, 2.7e-05, 6.314953], [-6e-06, 2.92101, 6.314935]]}}, {"material": "BaSnO₃", "is_an_ordered_model_of_an_alloy": false, "strains_along_the_cell_vectors_in_the_plane_percent": [0.0, 0.0], "principal_strains_in_the_plane_percent": [0.0, 0.0], "strain_along_the_growth_percent": 0.01, "mean_bonds_A": {"Sn–O": 2.066}, "mean_B_O_B_angles_degrees": {"in the plane": 180.0, "across the plane": 180.0}, "electronic_permittivity_r2scan": 4.35, "share_of_exact_exchange": 0.23, "orbitals_of_the_edges_r2scan": {"valence": {"O 2p": 1.0}, "conduction": {"O 2s": 0.264, "Sn 5s": 0.685, "Ba 5s": 0.006, "Ba 6s": 0.045}}, "gap_eV": {"r²SCAN": 1.566, "HSE06": 2.514, "dielectric-dependent hybrid": 3.029, "that hybrid with spin–orbit coupling": 3.031}, "structure_before_relaxing_A": {"symbols": ["O", "O", "O", "O", "O", "O", "O", "O", "O", "O", "O", "O", "Sn", "Sn", "Sn", "Sn", "Ba", "Ba", "Ba", "Ba"], "cell": [[5.842, 0.0, 0.0], [0.0, 5.842, 0.0], [0.0, 0.0, 8.262]], "positions": [[1.31445, 1.60655, -0.206546], [4.23545, 1.31445, 0.206546], [1.60655, 4.52755, -0.206546], [4.52755, 4.23545, 0.206546], [0.292106, 0.0, 2.0655], [2.628894, 2.921, 2.0655], [1.31445, 1.60655, 4.337546], [4.23545, 1.31445, 3.924454], [1.60655, 4.52755, 4.337546], [4.52755, 4.23545, 3.924454], [-0.292106, 0.0, 6.1965], [3.213106, 2.921, 6.1965], [0.0, 0.0, 0.0], [2.921, 2.921, 0.0], [0.0, 0.0, 4.131], [2.921, 2.921, 4.131], [2.921, 0.0, 2.0655], [0.0, 2.921, 2.0655], [2.921, 0.0, 6.1965], [0.0, 2.921, 6.1965]]}, "structure_after_relaxing_A": {"symbols": ["O", "O", "O", "O", "O", "O", "O", "O", "O", "O", "O", "O", "Sn", "Sn", "Sn", "Sn", "Ba", "Ba", "Ba", "Ba"], "cell": [[5.842, 0.0, 0.0], [0.0, 5.842, 0.0], [0.0, 0.0, 8.262715]], "positions": [[1.460458, 1.460565, 8.26254], [4.381458, 1.460435, 0.000175], [1.460542, 4.381565, 8.26254], [4.381542, 4.381435, 0.000175], [0.000294, 3.1e-05, 2.065679], [2.920706, 2.921031, 2.065679], [1.460458, 1.460565, 4.131533], [4.381458, 1.460435, 4.131183], [1.460542, 4.381565, 4.131533], [4.381542, 4.381435, 4.131183], [5.841706, -3.1e-05, 6.197037], [2.921294, 2.920969, 6.197037], [0.0, 0.0, 0.0], [2.921, 2.921, 0.0], [0.0, 0.0, 4.131358], [2.921, 2.921, 4.131358], [2.921014, 0.000143, 2.065679], [-1.4e-05, 2.921143, 2.065679], [2.920986, -0.000143, 6.197037], [1.4e-05, 2.920857, 6.197037]]}}], "superlattice": {"thicknesses_A": {"BaSnO₃": 22.7, "BaZr₀.₇₅Sn₀.₂₅O₃": 27.4}, "atoms_held": [1, 3, 6, 8, 11, 14, 17, 20, 23, 26, 29, 31, 34, 36, 39, 42, 45, 48, 51, 53, 56, 59, 63, 66, 70, 73, 76, 79, 82, 85, 89, 92, 95, 98, 102, 105, 108, 111, 115, 118], "structure_before_relaxing_A": {"symbols": ["O", "O", "O", "O", "O", "O", "O", "O", "O", "O", "O", "O", "O", "O", "O", "O", "O", "O", "O", "O", "O", "O", "O", "O", "O", "O", "O", "O", "O", "O", "O", "O", "O", "Sn", "Sn", "Sn", "Sn", "Sn", "Sn", "Sn", "Sn", "Sn", "Sn", "Sn", "Ba", "Ba", "Ba", "Ba", "Ba", "Ba", "Ba", "Ba", "Ba", "Ba", "Ba", "O", "O", "O", "O", "O", "O", "O", "O", "O", "O", "O", "O", "O", "O", "O", "O", "O", "O", "O", "O", "O", "O", "O", "O", "O", "O", "O", "O", "O", "O", "O", "O", "O", "O", "O", "O", "O", "O", "O", "Zr", "Zr", "Zr", "Zr", "Zr", "Zr", "Zr", "Zr", "Zr", "Zr", "Sn", "Sn", "Sn", "Ba", "Ba", "Ba", "Ba", "Ba", "Ba", "Ba", "Ba", "Ba", "Ba", "Ba", "Ba", "Ba"], "cell": [[5.842, 0.0, 0.0], [0.0, 5.842, 0.0], [-9.8e-05, 5.2e-05, 50.165674]], "positions": [[1.46036, 1.460617, 50.165499], [1.460458, 1.460565, 8.26254], [1.460458, 1.460565, 16.525255], [4.381458, 1.460435, 8.26289], [4.381458, 1.460435, 16.525605], [1.460444, 4.381617, 50.165499], [1.460542, 4.381565, 8.26254], [1.460542, 4.381565, 16.525255], [4.381542, 4.381435, 8.26289], [4.381542, 4.381435, 16.525605], [0.000294, 3.1e-05, 2.065679], [0.000294, 3.1e-05, 10.328394], [0.000294, 3.1e-05, 18.591109], [2.920706, 2.921031, 2.065679], [2.920706, 2.921031, 10.328394], [2.920706, 2.921031, 18.591109], [1.460458, 1.460565, 4.131533], [1.460458, 1.460565, 12.394248], [1.460458, 1.460565, 20.656963], [4.381458, 1.460435, 4.131183], [4.381458, 1.460435, 12.393898], [4.381458, 1.460435, 20.656613], [1.460542, 4.381565, 4.131533], [1.460542, 4.381565, 12.394248], [1.460542, 4.381565, 20.656963], [4.381542, 4.381435, 4.131183], [4.381542, 4.381435, 12.393898], [4.381542, 4.381435, 20.656613], [5.841706, 5.841969, 6.197037], [5.841706, 5.841969, 14.459752], [2.921294, 2.920969, 6.197037], [2.921294, 2.920969, 14.459752], [2.921294, 2.920969, 22.722467], [-0.0, 0.0, -0.0], [-0.0, 5.842, 8.262715], [-0.0, 5.842, 16.52543], [2.921, 2.921, 8.262715], [2.921, 2.921, 16.52543], [-0.0, 5.842, 4.131358], [-0.0, 5.842, 12.394073], [-0.0, 5.842, 20.656788], [2.921, 2.921, 4.131358], [2.921, 2.921, 12.394073], [2.921, 2.921, 20.656788], [2.921014, 0.000143, 2.065679], [2.921014, 0.000143, 10.328394], [2.921014, 0.000143, 18.591109], [5.841986, 2.921143, 2.065679], [-1.4e-05, 2.921143, 10.328394], [-1.4e-05, 2.921143, 18.591109], [2.920986, 5.841857, 6.197037], [2.920986, 5.841857, 14.459752], [1.4e-05, 2.920857, 6.197037], [1.4e-05, 2.920857, 14.459752], [1.4e-05, 2.920857, 22.722467], [1.317871, 1.603984, 24.833462], [1.317841, 1.604, 33.277526], [1.317811, 1.604016, 41.72159], [4.238011, 1.317881, 24.833608], [4.237981, 1.317897, 33.277672], [4.237951, 1.317913, 41.721736], [4.238018, 1.317877, 0.000126], [1.603975, 4.524126, 24.833356], [1.603945, 4.524142, 33.27742], [1.603915, 4.524158, 41.721484], [4.524114, 4.238023, 24.833503], [4.524084, 4.238039, 33.277567], [4.524054, 4.238055, 41.721631], [4.524121, 4.238019, 2.1e-05], [9e-05, 5.841935, 26.948631], [6e-05, 5.841951, 35.392695], [3e-05, 5.841967, 43.836759], [2.920885, 2.921088, 26.957869], [2.920855, 2.921104, 35.401933], [2.920825, 2.92112, 43.845997], [1.518191, 1.422048, 29.055538], [1.518161, 1.422064, 37.499602], [1.518131, 1.42208, 45.943666], [4.419942, 1.518224, 29.055379], [4.419912, 1.51824, 37.499443], [4.419882, 1.518256, 45.943507], [1.422014, 4.323799, 29.055649], [1.421984, 4.323815, 37.499713], [1.421954, 4.323831, 45.943777], [4.323765, 4.419975, 29.055491], [4.323735, 4.419991, 37.499555], [4.323705, 4.420007, 45.943619], [5.841896, 7.3e-05, 22.718333], [5.841866, 8.9e-05, 31.162397], [5.841836, 0.000105, 39.606461], [5.841806, 0.000121, 48.050525], [2.921071, 2.920936, 31.15316], [2.921041, 2.920952, 39.597224], [2.921011, 2.920968, 48.041288], [-7e-06, 5.842004, 24.833482], [-3.7e-05, 5.84202, 33.277546], [-6.7e-05, 5.842036, 41.72161], [2.920993, 2.921004, 24.833482], [2.920963, 2.92102, 33.277546], [2.920933, 2.921036, 41.72161], [2.921, 2.921, -0.0], [-2.2e-05, 5.842012, 29.055514], [-5.2e-05, 5.842028, 37.499578], [-8.2e-05, 5.842044, 45.943642], [2.920978, 2.921012, 29.055514], [2.920948, 2.921028, 37.499578], [2.920918, 2.921044, 45.943642], [2.920987, 5.841992, 26.962594], [2.920957, 5.842008, 35.406658], [2.920927, 5.842024, 43.850722], [-3.1e-05, 2.92101, 26.962611], [-6.1e-05, 2.921026, 35.406675], [5.841909, 2.921042, 43.850739], [2.920999, 5.842015, 22.704371], [2.920969, 5.842031, 31.148435], [2.920939, 4.7e-05, 39.592499], [2.920909, 6.3e-05, 48.036563], [-1.3e-05, 2.921014, 31.148417], [-4.3e-05, 2.92103, 39.592481], [-7.3e-05, 2.921046, 48.036545]]}, "structure_after_relaxing_A": {"symbols": ["O", "O", "O", "O", "O", "O", "O", "O", "O", "O", "O", "O", "O", "O", "O", "O", "O", "O", "O", "O", "O", "O", "O", "O", "O", "O", "O", "O", "O", "O", "O", "O", "O", "Sn", "Sn", "Sn", "Sn", "Sn", "Sn", "Sn", "Sn", "Sn", "Sn", "Sn", "Ba", "Ba", "Ba", "Ba", "Ba", "Ba", "Ba", "Ba", "Ba", "Ba", "Ba", "O", "O", "O", "O", "O", "O", "O", "O", "O", "O", "O", "O", "O", "O", "O", "O", "O", "O", "O", "O", "O", "O", "O", "O", "O", "O", "O", "O", "O", "O", "O", "O", "O", "O", "O", "O", "O", "O", "O", "Zr", "Zr", "Zr", "Zr", "Zr", "Zr", "Zr", "Zr", "Zr", "Zr", "Sn", "Sn", "Sn", "Ba", "Ba", "Ba", "Ba", "Ba", "Ba", "Ba", "Ba", "Ba", "Ba", "Ba", "Ba", "Ba"], "cell": [[5.842, 0.0, 0.0], [0.0, 5.842, 0.0], [-9.8e-05, 5.2e-05, 50.165674]], "positions": [[1.449341, 1.451437, 50.1325], [1.460458, 1.460565, 8.26254], [1.45903, 1.4618, 16.525308], [4.381458, 1.460435, 8.26289], [4.380182, 1.458749, 16.525517], [1.453401, 4.391723, 50.133011], [1.460542, 4.381565, 8.26254], [1.462115, 4.38293, 16.525322], [4.381542, 4.381435, 8.26289], [4.383248, 4.379827, 16.525525], [0.000126, -0.000178, 2.062281], [0.000294, 3.1e-05, 10.328394], [0.000216, -0.000341, 18.590342], [2.921527, 2.919886, 2.071499], [2.920706, 2.921031, 10.328394], [2.921143, 2.920652, 18.591032], [1.463215, 1.45636, 4.126101], [1.460458, 1.460565, 12.394248], [1.475458, 1.446152, 20.660244], [4.385446, 1.462453, 4.125843], [4.381458, 1.460435, 12.393898], [4.395829, 1.474936, 20.660302], [1.457065, 4.378737, 4.126375], [1.460542, 4.381565, 12.394248], [1.446673, 4.366557, 20.660208], [4.379524, 4.384725, 4.126121], [4.381542, 4.381435, 12.393898], [4.367064, 4.395305, 20.660349], [5.841843, 5.841971, 6.19641], [5.841706, 5.841969, 14.459752], [2.92148, 2.920489, 6.196451], [2.921294, 2.920969, 14.459752], [2.921241, 2.920721, 22.723675], [0.000375, -0.000464, -0.029894], [0.0, 5.842, 8.262715], [6.8e-05, 5.841815, 16.524874], [2.921, 2.921, 8.262715], [2.921115, 2.920826, 16.525725], [0.00031, 5.841755, 4.12704], [0.0, 5.842, 12.394073], [0.000275, 5.841731, 20.655694], [2.921229, 2.92094, 4.131387], [2.921, 2.921, 12.394073], [2.921236, 2.920724, 20.659203], [2.921217, 0.001298, 2.073031], [2.921014, 0.000143, 10.328394], [2.921196, -0.000287, 18.589593], [5.842127, 2.921367, 2.072937], [-1.4e-05, 2.921143, 10.328394], [0.000211, 2.920725, 18.589275], [2.921223, 5.842025, 6.197226], [2.920986, 5.841857, 14.459752], [9.5e-05, 2.920842, 6.197176], [1.4e-05, 2.920857, 14.459752], [0.000331, 2.920777, 22.70597], [1.337841, 1.583722, 24.844579], [1.317841, 1.604, 33.277526], [1.318465, 1.602826, 41.721806], [4.2585, 1.337522, 24.843845], [4.237981, 1.317897, 33.277672], [4.238973, 1.318068, 41.721748], [4.389101, 1.446614, -0.033216], [1.583989, 4.504142, 24.844061], [1.603945, 4.524142, 33.27742], [1.60307, 4.523305, 41.722085], [4.504631, 4.257989, 24.844147], [4.524084, 4.238039, 33.277567], [4.523706, 4.238713, 41.722107], [4.394624, 4.386767, -0.032582], [9e-06, 5.841929, 26.945371], [6e-05, 5.841951, 35.392695], [-8.1e-05, 5.842132, 43.842648], [2.921339, 2.921, 26.964404], [2.920855, 2.921104, 35.401933], [2.921642, 2.919811, 43.842441], [1.515357, 1.424669, 29.056324], [1.518161, 1.422064, 37.499602], [1.498804, 1.440811, 45.941513], [4.417411, 1.515152, 29.056437], [4.419912, 1.51824, 37.499443], [4.40054, 1.497389, 45.941874], [1.424892, 4.326826, 29.05631], [1.421984, 4.323815, 37.499713], [1.442058, 4.342671, 45.940592], [4.326973, 4.41724, 29.056556], [4.323735, 4.419991, 37.499555], [4.344106, 4.399295, 45.940929], [5.842507, -0.000204, 22.714343], [5.842009, 5.3e-05, 31.161815], [5.841836, 0.000105, 39.606461], [5.842596, -0.002024, 48.054819], [2.920989, 2.920963, 31.153876], [2.921041, 2.920952, 39.597224], [2.92174, 2.919349, 48.025253], [0.000299, 5.841868, 24.834687], [-3.7e-05, 5.84202, 33.277546], [0.000142, 5.841742, 41.723736], [2.921298, 2.920852, 24.847809], [2.920963, 2.92102, 33.277546], [2.921224, 2.920687, 41.720344], [2.921377, 2.921107, -0.0366], [0.000121, 5.842058, 29.055021], [-5.2e-05, 5.842028, 37.499578], [0.000492, 5.841486, 45.948788], [2.921131, 2.921033, 29.058107], [2.920948, 2.921028, 37.499578], [2.921387, 2.920613, 45.935208], [2.92119, 5.842008, 26.960734], [2.920957, 5.842008, 35.406658], [2.921584, 5.841703, 43.853783], [0.00022, 2.921001, 26.960599], [-6.1e-05, 2.921026, 35.406675], [5.842233, 2.920535, 43.853787], [2.921376, 5.841713, 22.706323], [2.921046, 5.842073, 31.147998], [2.920939, 4.7e-05, 39.592499], [2.921251, 0.001484, 48.042994], [3.9e-05, 2.92111, 31.148017], [-4.3e-05, 2.92103, 39.592481], [0.000147, 2.921273, 48.042996]]}}, "run_times": ["r²SCAN relaxation of a strained layer in the DFT code, 4 runs (20 atoms): 31 to 130 s each on 16 vCPUs (AMD EPYC, Intel Xeon).", "r²SCAN bands and permittivity of a strained layer in the DFT code, 2 runs (20 atoms): 57 to 261 s each on 16 vCPUs (AMD EPYC, Intel Xeon).", "r²SCAN, HSE06, dielectric-dependent hybrid and spin–orbit levels of a strained layer in the DFT code, 2 runs (20 atoms): 113 to 396 s each on 16 vCPUs (AMD EPYC, Intel Xeon).", "r²SCAN relaxation of the superlattice (120 atoms): 325 s on 16 vCPUs (Intel Xeon)."]}